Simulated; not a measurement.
{"formula": "BaSrV4N8", "space_group": "P-31m", "property": "Bader charges", "method": {"name": "r²SCAN, with Bader's analysis of the density", "program": "our DFT code", "known_error": "In our tests on over 100 crystals, our DFT code's and VASP's mean charges of an element differed by 0.01 e in the median, and by about 0.3 e at most, in perchlorates, where our DFT code's match a calculation with all the electrons."}, "notes": ["Sites are numbered by element in the order of the structure's list, and are given only where an element's atoms differ by 0.05 e or more.", "A Bader charge is not an oxidation state: in a salt it's usually smaller, and in an alloy it also counts how the atoms share the space.", "Our own script averages the atoms' charges, and gives any maximum of the density on a bond between two like atoms of a non-metal or metalloid to those atoms.", "The remaining notes are on the crystal's structure and ground state.", "The gap in r²SCAN is typically 20 to 30% too narrow, by our tests."], "values": {"mean_charges_e": {"Ba": 1.51, "Sr": 1.63, "V": 1.97, "N": -1.38}, "charges_of_unlike_sites_e": {"N1": -1.3, "N2": -1.4}, "mean_basin_volumes_Å3": {"Ba": 23.4, "Sr": 18.0, "V": 8.1, "N": 16.6}}, "structure": {"cell": {"a": 5.441, "c": 8.06}, "sites": [["Ba", "1a", 0, 0, 0], ["Sr", "1b", 0, 0, 0.5], ["V", "4h", "1/3", "2/3", 0.2211], ["N", "2c", "1/3", "2/3", 0], ["N", "6k", 0.3668, 0, 0.2833]], "relaxed_in": "r²SCAN", "starting_structure": "a calculated one, made by putting other elements into a structure from the Materials Project or the Crystallography Open Database and relaxing it with the learned potential PET-OMat"}, "ground_state": {"method": "r²SCAN", "program": "our DFT code", "energy_above_hull_meV_per_atom": 0, "magnetic_order": "none"}, "run_times": {"this_property": ["Our DFT code, r²SCAN single point with Bader charges (14 atoms, 245 k-points): 18 s on 4 vCPUs (AMD EPYC)."]}}